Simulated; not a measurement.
{"formula": "In2SnBi2", "space_group": "C2/m", "property": "surface energy and work function", "of": {"face": "(1 1 3)", "termination": "In (out of InBi), with Bi (out of InBi) at 0.20 Å and In at 0.30 Å beneath it as cut"}, "method": {"name": "r²SCAN+rVV10 on a slab", "program": "dft", "known_error": "In our r²SCAN tests, work functions were 0.2 eV too low on average and up to 0.7 (37 faces of 16 crystals), and five elements' mean surface energies within 21% of measurement; compounds' are untested."}, "notes": ["The surface stress is rough: in our test on one face of a metal, it went from 0.8 to 1.9 N/m with the mesh and the thickness.", "The cut isn't flat, but goes round some atoms.", "The slab is bare and stoichiometric. A learned potential (PET-OMat) chose its cut and starting positions, from which r²SCAN+rVV10 relaxed it, with its middle held. A reconstruction may have been missed, and no other thickness was tried.", "The values leave out spin–orbit coupling."], "caution": "Some of these results are doubtful; see the notes after them.", "values": {"surface_energy_J_per_m2": 0.49, "work_function_eV": 4.12, "tensile_surface_stress_averaged_over_directions_N_per_m": 0.5, "outer_atoms_move_out_from_slab_middle_A": {"In": -0.56}}, "structure": {"cell": {"a": 9.781, "b": 5.609, "c": 11.042, "beta": 105.94}, "sites": [["In", "4i", 0.0465, 0, 0.1424], ["In", "4i", 0.1423, 0, 0.4241], ["Sn", "4i", 0.2359, 0, 0.7077], ["Bi", "4i", 0.3385, 0, 0.0148], ["Bi", "4i", 0.4455, 0, 0.3348]], "relaxed_in": "r²SCAN+rVV10", "starting_structure": "a calculated one from the Alexandria database", "slab": {"atoms": 40, "thickness_A": 10.7, "surface_cell": {"a": 5.64, "b": 19.29, "gamma": 90.3}}}, "ground_state": {"method": "r²SCAN+rVV10", "program": "dft", "energy_above_hull_meV_per_atom": 124, "magnetic_order": "none"}, "notes_on_the_results": {"notes": ["Relaxing forms new In–Bi bonds of 3.15 Å in place of severed ones.", "It moves In atoms by up to 1.3 Å, so the values are of a face that has rearranged, and may no longer end as it was cut.", "The cut breaks 12.9 In–Bi (3.39 to 3.69 Å), 5.5 Sn–Bi (3.26 to 3.28 Å), 3.7 Bi–Bi (3.26 to 3.40 Å), 1.8 In–In (3.02 Å) and 1.8 In–Sn (3.01 Å) bonds per nm², besides 3.7 In–In (3.62 to 3.63 Å) and 3.7 In–Sn (3.51 to 3.63 Å) contacts, for the two new faces together.", "Another cut of this face gives 0.46 J/m²."]}, "run_times": {"this_property": ["The learned potential PET-OMat, first guess at the structure, which DFT may not use (10 atoms): 10 s on 4 vCPUs (AMD EPYC).", "The learned potential PET-OMat, screening and relaxations of candidate slabs, 4 runs (at most 112 atoms): from 74 s (1 face) to 12 min (18 faces) on 16 vCPUs (AMD EPYC), summing to 16 min.", "r²SCAN+rVV10 relaxation in a fixed cell, 4 runs (40 atoms, cell with vacuum): from 85 s (14 k-points, 6 steps) to 2.5 min (16 k-points, 10 steps) on 16 vCPUs (AMD EPYC), summing to 7.6 min.", "r²SCAN+rVV10 single point, 5 runs: from 20 s (10 atoms, 720 k-points) to 99 s (40 atoms, 30 k-points, cell with vacuum) on 16 vCPUs (AMD EPYC), summing to 5.8 min.", "r²SCAN+rVV10 single point, 2 runs (10 atoms): 1.8 min (690 k-points) and 2.6 min (750 k-points) on 4 vCPUs (Intel Xeon 6975P-C).", "Together these used 8.2 vCPU-hours.", "These runs were for 4 cuts of its faces together."]}}